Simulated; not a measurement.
{"formula": "Rb3Cd2Br7", "space_group": "I4/mmm", "property": "effective masses", "method": {"name": "r²SCAN+rVV10 without spin–orbit coupling or phonons, as the bare bands' conductivity masses, averaged over each edge's carriers at 300 K", "program": "The DFT code and BoltzTraP2 26.3.1", "known_error": "We have no test on bands as narrow as its holes', whose masses depend strongly on the functional, and whose real carriers often hop as small polarons, while in our tests the electrons' masses of 12 semiconductors were 8% off HSE06's."}, "notes": ["A carrier's mass is the harmonic mean over directions.", "The distance to the next band is the least at one k-point, among the states within 0.1 eV of the edge.", "Coordinates of k are in the reciprocal axes of the conventional cell.", "The remaining notes are on the crystal's structure and ground state.", "The gap of a halide in r²SCAN+rVV10 is typically 25 to 35% too narrow, by our tests."], "caution": "Some of these results are doubtful; see the notes after them.", "values": {"electron_mass_mₑ": 0.4, "electron_masses_by_direction_mₑ": {"in the ab plane": 0.29, "along c": 1.5}, "electron_density_of_states_mass_mₑ": 0.45, "effective_density_of_conduction_states_at_300_K_per_cm3": 7.7e+18, "conduction_bottom_at": "Γ", "distance_to_the_next_conduction_band_eV": 1.32, "hole_mass_mₑ": 3.1, "hole_masses_by_direction_mₑ": {"in the ab plane": 2.3, "along c": 12}, "hole_density_of_states_mass_mₑ": 8.2, "effective_density_of_valence_states_at_300_K_per_cm3": 5.9e+20, "valence_top_at": "near k = (0.42, 0.42, 0)", "distance_to_the_next_valence_band_eV": 0.0}, "structure": {"cell": {"a": 5.462, "c": 27.522}, "sites": [["Rb", "2a", 0, 0, 0], ["Rb", "4e", 0, 0, 0.1783], ["Cd", "4e", 0, 0, 0.3985], ["Br", "2b", 0, 0, 0.5], ["Br", "4e", 0, 0, 0.3009], ["Br", "8g", 0, 0.5, 0.0947]], "relaxed_in": "r²SCAN+rVV10", "starting_structure": "a calculated one from the Alexandria database"}, "ground_state": {"method": "r²SCAN+rVV10", "program": "dft", "energy_above_hull_meV_per_atom": 33, "magnetic_order": "none"}, "notes_on_the_results": {"notes": ["HSE06 puts the valence top at zone-boundary point k = (0.5, 0, 0.5), so the holes' masses may differ from these."]}, "run_times": {"this_property": ["r²SCAN+rVV10 single point with band energies, 2 runs (12 atoms, 25 k-points): 7 s (bands at 1 k-point) and 10 s (bands at 21 k-points) on 4 vCPUs (AMD EPYC).", "r²SCAN+rVV10 single point with band energies, 5 runs (12 atoms, 25 k-points): from 10 s (bands at 159 k-points) to 27 s (bands at 320 k-points) on 16 vCPUs, summing to 87 s.", "BoltzTraP2, band interpolation and Boltzmann transport (12 atoms, 9 bands, 512 irreducible k-points): 9 s on 4 vCPUs (Intel Xeon).", "Together these used 25 vCPU-minutes."]}}